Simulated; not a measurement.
{"formula": "Cu2Al2Te3S", "space_group": "C2", "property": "Raman spectrum", "method": {"name": "harmonic modes at Γ, from force constants by displacements in r²SCAN+rVV10, and Born charges and Raman tensors by perturbation theory in r²SCAN, with Placzek's formula for a powder's areas at 532 nm and 300 K, off resonance", "program": "The DFT code, with our own scripts for the modes, their symmetries and their areas", "known_error": "In our tests on 40 insulators, half of 110 measured Raman lines were met within 1.4%, and nine in ten within 7%; the line of largest area was the one that is measured strongest in 8 of 10 crystals (whose spectra we took from memory), and no efficiency was set against a measured one."}, "notes": ["Strongest means of largest area. Widths aren't calculated, and a narrow line may stand taller.", "Only a few kinds of bond are examined in naming a mode's motion, so it may also stretch others.", "The values leave out spin–orbit coupling.", "The remaining notes are on the crystal's structure and ground state.", "r²SCAN+rVV10 puts Cu's and Ag's filled d levels too high, so such a compound's gap is typically 0.6 to 1.1 eV too narrow, and can close."], "caution": "Some of these results are doubtful; see the notes after them.", "structure": {"cell": {"a": 12.879, "b": 5.823, "c": 5.836, "beta": 116.21}, "sites": [["Cu", "4c", 0.1137, 0, 0.8369], ["Al", "4c", 0.1178, 0.4522, 0.387], ["Te", "2a", 0, 0.7277, 0], ["Te", "4c", 0.2496, 0.7212, 0.7611], ["S", "2b", 0, 0.229, 0.5]], "relaxed_in": "r²SCAN+rVV10", "starting_structure": "a calculated one from the Open Quantum Materials Database"}, "values": {"lines_allowed_by_symmetry": 21, "strongest_line_cm-1": 226, "strongest_line_percent_of_area": 37, "strongest_line_efficiency_1e-9_per_cm_per_sr": 2100, "total_efficiency_1e-9_per_cm_per_sr": 5700, "lines": [{"frequency_cm-1": 63, "symmetry": "A", "area_percent_of_strongest": 10, "kinetic_energy_and_motion": "Te 47%, Cu 46%"}, {"frequency_cm-1": 66, "symmetry": "B", "area_percent_of_strongest": 2, "kinetic_energy_and_motion": "Cu 47%, Te 46%"}, {"frequency_cm-1": 88, "symmetry": "A", "area_percent_of_strongest": 3, "kinetic_energy_and_motion": "Te 59%, Cu 31%"}, {"frequency_cm-1": 88, "symmetry": "B", "area_percent_of_strongest": 7, "kinetic_energy_and_motion": "Te 53%, Cu 34%"}, {"frequency_cm-1": 96, "symmetry": "A", "area_percent_of_strongest": 22, "kinetic_energy_and_motion": "Te 53%, Cu 35%"}, {"frequency_cm-1": 101, "symmetry": "B", "area_percent_of_strongest": 2, "kinetic_energy_and_motion": "Te 58%, Al 17%, Cu 15%"}, {"frequency_cm-1": 142, "symmetry": "A", "area_percent_of_strongest": 12, "kinetic_energy_and_motion": "Cu 60%, Te 38%"}, {"frequency_cm-1": 148, "symmetry": "B", "area_percent_of_strongest": 4, "kinetic_energy_and_motion": "Cu 64%, Te 34%"}, {"frequency_cm-1": 152, "symmetry": "B", "area_percent_of_strongest": 2, "kinetic_energy_and_motion": "Te 57%, Cu 41%"}, {"frequency_cm-1": 157, "symmetry": "A", "area_percent_of_strongest": 50, "kinetic_energy_and_motion": "Te 60%, Cu 37%"}, {"frequency_cm-1": 163, "symmetry": "B", "area_percent_of_strongest": 13, "kinetic_energy_and_motion": "Te 57%, Cu 41%"}, {"frequency_cm-1": 169, "symmetry": "A", "area_percent_of_strongest": 11, "kinetic_energy_and_motion": "Cu 54%, Te 46%"}, {"frequency_cm-1": 203, "symmetry": "B", "area_percent_of_strongest": 2, "kinetic_energy_and_motion": "Te 39%, S 32%, Al 28%"}, {"frequency_cm-1": 226, "symmetry": "A", "area_percent_of_strongest": 100, "kinetic_energy_and_motion": "S 51%, Al 25%, Cu 15%"}, {"frequency_cm-1": 271, "symmetry": "B", "area_percent_of_strongest": 23, "kinetic_energy_and_motion": "S 83%; stretches Cu–S"}, {"frequency_cm-1": 289, "symmetry": "B", "area_percent_of_strongest": "<1", "kinetic_energy_and_motion": "Al 81%, Te 17%"}, {"frequency_cm-1": 310, "symmetry": "A", "area_percent_of_strongest": 2, "kinetic_energy_and_motion": "Al 87%"}, {"frequency_cm-1": 321, "symmetry": "A", "area_percent_of_strongest": 2, "kinetic_energy_and_motion": "Al 89%"}, {"frequency_cm-1": 328, "symmetry": "B", "area_percent_of_strongest": 1, "kinetic_energy_and_motion": "Al 90%"}, {"frequency_cm-1": 390, "symmetry": "A", "area_percent_of_strongest": 1, "kinetic_energy_and_motion": "Al 67%, S 32%; stretches Al–S"}, {"frequency_cm-1": 392, "symmetry": "B", "area_percent_of_strongest": "<1", "kinetic_energy_and_motion": "S 51%, Al 48%; stretches Al–S"}], "optical_modes_by_where_symmetry_allows_them": {"Raman and infrared": "10A + 11B"}, "mean_electronic_permittivity": 8.09}, "ground_state": {"method": "r²SCAN+rVV10", "program": "dft", "energy_above_hull_meV_per_atom": 33, "magnetic_order": "none"}, "notes_on_the_results": {"notes": ["In the vibration at 226 cm⁻¹, with the largest move of an atom taken as 0.1 Å, the first-order changes of length include +0.09 Å for Cu–S (2.29 Å long) and −0.04 to −0.01 Å for Al–Te (2.60 to 2.64 Å long, and changing most at 2.64).", "For the three strongest lines, the sites with at least 15% of the kinetic energy are: S (51%), Al (25%) and Cu (15%) in the A line at 226 cm⁻¹; Te2 (58%) and Cu (37%) in the A line at 157 cm⁻¹; S (83%) in the B line at 271 cm⁻¹. An element's sites are numbered in the structure's order.", "With a least direct gap of only 1.42 eV in r²SCAN+rVV10, the Raman strengths are rough, and in our test a gap of 1.2 eV gave ZnO the wrong strongest line. They grow fast as a gap narrows, so any error in the gap shows in them, and a laser of 2.33 eV that is near the real gap, or above it, gives other strengths, by resonance.", "Polar modes are given at their transverse frequencies, with only the Raman area that is scattered within about 15 cm⁻¹ of those. Their longitudinal and oblique waves scatter at other frequencies, up to 420 cm⁻¹, and are left out of the lines, the total and the shares.", "A separate calculation of its harmonic spectrum, by frozen waves, found no imaginary mode at its own wavevectors."]}, "run_times": {"this_property": ["r²SCAN+rVV10 finite-difference Γ-point phonons with their ground state (8 atoms, 128 k-points): 2.1 min on 16 vCPUs (AMD EPYC).", "r²SCAN DFPT permittivity and Born charges with their ground state (8 atoms, 128 k-points, further k-points of its own for the field's response): 69 s on 16 vCPUs (AMD EPYC).", "r²SCAN DFPT Raman tensors and χ⁽²⁾ with their ground state (8 atoms, 4×4×4 k-mesh, 9×9×9 k-mesh for the density and further k-points of its own for the field's response): 8.7 min on 16 vCPUs (AMD EPYC).", "Together these used 3.2 vCPU-hours."]}}